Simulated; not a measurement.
{"material": "amorphous Ge₂₈Se₃₇S₃₅", "nominal_atomic_percent": {"Ge": 28.0, "S": 35.0, "Se": 37.0}, "how_its_cells_were_made": "A learned potential (a NEP) cooled 6 melts of about 100 atoms (starting temperature 1200 K) at 0.7 K/ps, under 0.3 GPa, and another, PET-MAD, annealed them. VASP, in r²SCAN+rVV10 without spin, then relaxed each glass's atoms and volume at 0 K. The melts were cooled under a load, which was chosen to bring six trial glasses near their measured densities. So fast a quench leaves more disorder than a real glass has, and the composition may really crystallise or unmix.", "cells": 6, "density": {"method": "The volume that VASP's r²SCAN+rVV10 gave after the learned potential's quench.", "known_error": "It was about 4% under the measured density in 32 chalcogenide glasses and films.", "g_per_cm3": 3.38}, "thermal_conductivity": {"method": "Calculated by the harmonic theory of Allen and Feldman, in r²SCAN+rVV10 without spin, by our plane-wave PAW DFT code. That relaxed each cell's atoms again at its volume, to 0.003 eV/Å, and found its force constants by perturbation theory, at 300 eV and Γ. They were interpolated to 4×4×4 wavevectors, with the long-ranged forces of the Born charges. A mode's diffusivity sums its couplings to the others by the heat flux, and we gave that sum's delta function a Gaussian's standard deviation of 0.51 to 0.53 meV, which is four spacings of the lower half of the modes. The modes have Bose–Einstein statistics, and the structure is frozen at every temperature. Anharmonicity, the long free paths of sound waves, any electrons' heat and a film's interfaces are left out.", "known_error": "It usually reads low, and it failed its check on changes. For about 35 chalcogenide glasses and films at room temperature, it gave a median of about 0.75 of the measured value, and 0.6 to 1.15 for eight in ten. Most bulk selenides read about 0.7, as did Ge₂Sb₂Te₅, the best-measured film, while one laboratory's films and two Te-rich glasses mostly read high. It followed the changes among bulk Ge–Ga–Se glasses, but among like tellurides it did worse than assuming none. Other temperatures are unchecked, and many such glasses soften or crystallise below 600 K.", "numerical_tests": "In tests on about ten chalcogenide cells, another k-point moved the value at 300 K by up to 4%, and the recommended 500 eV by about 1% at most. Leaving out the Born charges' forces lowered it by 2 to 6%. VASP's force constants, with our own sum, gave 7% more in one cell. Twice the atoms moved GeSe₂'s by −1 ± 3%.", "at_300_k_w_per_m_k": 0.149, "its_standard_error_over_the_cells": 0.005, "by_cell_at_300_k_w_per_m_k": {"1": 0.128, "2": 0.14, "3": 0.155, "4": 0.164, "5": 0.158, "6": 0.147}, "thermal_diffusivity_at_300_k_mm2_per_s": 0.117, "by_temperature_w_per_m_k": {"100 K": 0.127, "150 K": 0.138, "200 K": 0.144, "250 K": 0.147, "300 K": 0.149, "400 K": 0.151, "500 K": 0.152, "600 K": 0.152}}, "minimum_thermal_conductivity": {"method": "Cahill and Pohl's formula, for comparison, with the speeds of sound from Voigt's averages of VASP's r²SCAN+rVV10 elastic constants. For those a learned potential proposed how the ions follow a strain.", "known_error": "It reads high. For about 35 chalcogenides, the value at 300 K was a median 1.3 times the measured one, and 1.1 to 2.1 for eight in ten. Such cells' Young's moduli average about 14% under the measured ones, so the speeds are probably a little low.", "longitudinal_and_transverse_speeds_km_per_s": [2.3, 1.25], "at_300_k_w_per_m_k": 0.27, "at_high_temperature_w_per_m_k": 0.28}, "thermodynamics": {"method": "Our harmonic sums over the same r²SCAN+rVV10 modes of our DFT code, at constant volume.", "known_error": "They weren't checked against measurements. They leave out anharmonicity, expansion, the glass transition and the configurational entropy.", "heat_capacity_j_per_g_k": {"100 K": 0.239, "150 K": 0.301, "200 K": 0.338, "250 K": 0.36, "300 K": 0.374, "400 K": 0.389, "500 K": 0.396, "600 K": 0.4}, "vibrational_entropy_at_300_k_j_per_k_and_mole_of_atoms": 35.5, "zero_point_energy_mev_per_atom": 35.7}, "vibrations": {"method": "Our sums over the same harmonic r²SCAN+rVV10 modes and Allen–Feldman diffusivities of our DFT code, with the cells pooled. A participation ratio is 1 where all atoms share a mode's energy equally.", "known_error": "They weren't checked against measurements. In four cells of various glasses, VASP's wavenumbers agreed within about 5 cm⁻¹ (root mean square). So small a cell describes the lowest band poorly, and overstates a localised mode's participation ratio.", "columns": ["per cent of the modes", "their mean diffusivity in mm²/s", "per cent of the conductivity at 300 K", "their mean participation ratio at Γ", "per cent of the infrared intensity at Γ, by the Born charges of every cell"], "by_wavenumber_per_cm": {"0 to 50": [12.5, 0.33, 38.5, 0.39, 0.3], "50 to 100": [19.5, 0.184, 33.3, 0.41, 1.6], "100 to 150": [16.4, 0.099, 14.8, 0.34, 4.6], "150 to 200": [9.0, 0.05, 3.9, 0.21, 3.6], "200 to 250": [7.6, 0.013, 0.8, 0.1, 6.9], "250 to 300": [10.2, 0.027, 2.3, 0.11, 17.5], "300 to 350": [7.1, 0.025, 1.4, 0.09, 22.2], "350 to 400": [12.0, 0.05, 4.3, 0.12, 35.2], "400 to 450": [5.2, 0.019, 0.7, 0.07, 7.6], "450 to 500": [0.4, 0.001, 0.0, 0.02, 0.4], "500 to 550": [0.1, 0.0, 0.0, 0.02, 0.0]}}, "dielectric_response": {"method": "Perturbation theory in r²SCAN+rVV10 by our DFT code, on one shifted k-point, with the ions' part from the harmonic modes at Γ. One soft mode can dominate that part in a cell, so these are medians over every cell.", "known_error": "These weren't checked against measurements, and defect levels in a quenched cell's gap can inflate them. In 99 chalcogenide cells the electronic constant was a median 6% above that of a method in VASP, and the static one 9%.", "electronic_dielectric_constant": 5.14, "static_dielectric_constant": 6.89, "mean_born_charges_e": {"Ge": 2.42, "S": -1.19, "Se": -0.72}}, "run_times": ["r²SCAN+rVV10 relaxation, perturbation theory with a field and Allen–Feldman sums in our DFT code, 6 runs (100 atoms): 524 to 927 s each on 16 vCPUs (AMD EPYC)."]}